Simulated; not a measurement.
{"formula": "Pr3MoO7", "space_group": "P2_12_12_1", "property": "magnetic ground state among collinear orders", "method": {"name": "r²SCAN+U (U = 2.7 eV on Mo)", "program": "our DFT code", "known_error": "On oxides and halides with a U in our tests, it told rightly whether a magnet has a net moment or is an antiferromagnet in 158 of 184, missed measured ordered moments by 0.3 μB on average, and gave an order to 10 of 11 that really have none. Its competing phases and elements may have used any of our builds. Put on one zero, their energies agreed within 0.13 meV per atom in nine of ten, but about one magnetic run in fifty ended in another state."}, "notes": ["The moments are spins alone, and a site's is that within a sphere whose radius is about 0.4 of its atom's shortest bond. That holds only a third to three quarters of a 4d or 5d ion's spin.", "A label such as O4 counts that element's sites, in the structure's order.", "Pr is calculated as trivalent, with its 4f electrons held in the core, so their moment and levels are left out. Its PAW file is pslibrary's, regenerated with an added f projector that was set by agreement with VASP.", "Pr's filled 4f level can really lie above the anions' bands, and narrow the gap greatly.", "The gap in r²SCAN+U may be too narrow, but a U on Mo or W can also open a gap in a crystal that is really a metal.", "A U can give moments to a compound with one d electron that really has none, as it does the metal SrVO₃, and VO₂, whose ions really pair."], "caution": "Some of these results are doubtful; see the notes after them.", "structure": {"cell": {"a": 7.682, "b": 7.649, "c": 10.978}, "sites": [["Pr", "4a", 0.0403, 0.0126, 0.2454], ["Pr", "4a", 0.1926, 0.2541, 0.5209], ["Pr", "4a", 0.2061, 0.2454, 0.9657], ["Mo", "4a", 0.0042, 0.5004, 0.7496], ["O", "4a", 0.0068, 0.7648, 0.3826], ["O", "4a", 0.038, 0.7488, 0.118], ["O", "4a", 0.082, 0.2556, 0.7438], ["O", "4a", 0.1252, 0.5544, 0.6088], ["O", "4a", 0.1759, 0.9642, 0.6284], ["O", "4a", 0.1877, 0.5344, 0.8721], ["O", "4a", 0.2086, 0.9604, 0.8719]], "relaxed_in": "r²SCAN+U (U = 2.7 eV on Mo)", "starting_structure": "a measured one from the Crystallography Open Database"}, "values": {"magnetic_order_without_4f_moments": "antiferromagnetic", "kind_of_order_is_decided_in_this_method": true, "net_moment_without_4f_moments_μB_per_formula_unit": 0.0, "site_moments_without_4f_moments_μB": {"Mo": [0.49, -0.49], "O4": [0.04, -0.04], "O6": [0.03, -0.03]}, "list_of_orders": [{"order": "the ground state's order (spins opposed in all of the Mo–Mo pairs at 3.83 Å and all at 6.66 Å)", "energy_meV_per_magnetic_atom": -15.9}, {"order": "spins opposed in all of the Mo–Mo pairs at 3.83 Å and half at 6.66 Å", "energy_meV_per_magnetic_atom": -15.6}, {"order": "spins opposed in all of the Mo–Mo pairs at 3.83 Å and none at 6.66 Å", "energy_meV_per_magnetic_atom": -15.3}, {"order": "spins opposed in half of the Mo–Mo pairs at 3.83 Å and none at 6.66 Å", "energy_meV_per_magnetic_atom": -7.3}, {"order": "parallel spins", "energy_meV_per_magnetic_atom": 0}]}, "ground_state": {"method": "r²SCAN+U", "program": "our DFT code", "energy_above_hull_meV_per_atom": 0}, "notes_on_the_results": {"notes": ["By their coarse meshes of k-points, the list's energies can be several meV off.", "Spins are opposed in all of the Mo–Mo pairs at 3.83 Å. The spins form alternating (011) layers, 3.1 Å apart. The pairs that O bridges at over 140° are Mo–O–Mo at 3.83 Å (143°), all opposed.", "This is the lowest state found from 19 collinear starts. The list's distances and energies, per Mo, are from rougher runs with fewer k-points, on one structure close to the final one. With the two compared states relaxed and with the full k-points, this state lies 8.0 meV per Mo below parallel spins. The list leaves out further states, from +0.3 up.", "The electrons with a U may settle in several states, and this is the lowest that a search found in this cell."]}}